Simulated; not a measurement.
{"formula": "NbSeCl3", "space_group": "P2/c", "property": "large polarons", "method": {"name": "r²SCAN+rVV10, by Fröhlich's model and Feynman's solution of it, from the band masses, the Born charges and the vibrations at Γ, with the response to a field in r²SCAN", "program": "dft", "known_error": "In our tests on six simple semiconductors and halides, the electrons' coupling lay within 20% of the value that follows from measurements in five (listed by Devreese, arXiv:cond-mat/0004497) and was half of it in CuCl (whose measured phonon we took from memory), and holes, edges of d or f bands and compounds of Pb, Bi or Po weren't tested."}, "notes": ["Spin–orbit coupling is left out. Where an edge is made of the levels of Se, other than s levels, it can change that carrier's mass severalfold, and the other values change with the mass.", "Masses are in electron masses, at the polar phonons' energy from each band edge, and α is the Fröhlich coupling. The model leaves out short-range forces, which can trap a carrier whatever its α.", "Here k is in the reciprocal vectors of the cell that is given."], "caution": "Some of these results are doubtful; see the notes after them.", "values": {"electron_frohlich_coupling": 1.9, "electron_polaron_binding_meV": 51, "electron_polaron_mass_m_e": 2.4, "hole_frohlich_coupling": 1.88, "hole_polaron_binding_meV": 51, "hole_polaron_mass_m_e": 2.5, "mean_longitudinal_polar_phonon_meV": 26}, "structure": {"cell": {"a": 6.255, "b": 6.715, "c": 11.932, "beta": 98.67}, "sites": [["Nb", "4g", 0.0732, 0.145, 0.1459], ["Se", "4g", 0.1719, 0.429, 0.3016], ["Cl", "4g", 0.1563, 0.1793, 0.5446], ["Cl", "4g", 0.2508, 0.0507, 0.8046], ["Cl", "4g", 0.3612, 0.2905, 0.0673]], "relaxed_in": "r²SCAN+rVV10", "starting_structure": "a measured one from the Crystallography Open Database"}, "ground_state": {"method": "r²SCAN+rVV10", "program": "dft", "energy_above_hull_meV_per_atom": 0, "magnetic_order": "none"}, "notes_on_the_results": {"notes": ["ε∞ is 4.70 and ε₀ is 6.65, and 1/ε∞ − 1/ε₀, as a mean over directions, is 0.0601. The longitudinal polar modes that screen most lie between 8 and 45 meV. One mean stands for them only roughly.", "Electrons, at the zone-boundary point k = (0.5, 0.5, 0): the conductivity mass is 1.6, and α uses ⟨√m⟩² = 1.8. Summed over the polar modes, α is 1.90, and with a mean phonon of 26 meV the length √(ħ/2mω) is 9.1 Å. The polaron is bound by 50.5 meV, and its mass is 2.4. With the band's anisotropy, the coupling is taken to add to the polaron's mass as α = 2.18 would in a round band. By direction and band, the masses run from about 0.82 to 3.5 or more, so one mass stands for them only roughly.", "Holes, at the zone-boundary point k = (0, 0.5, 0): the conductivity mass is 1.7, and α uses ⟨√m⟩² = 1.8. Summed over the polar modes, α is 1.88, and with a mean phonon of 26 meV the length √(ħ/2mω) is 9.0 Å. The polaron is bound by 51.0 meV, and its mass is 2.5. Another valley at the zone-boundary point k = (0.5, 0.5, 0), 0.12 eV further from the gap, is left out.", "With so narrow a calculated gap, ε∞ and a light band's mass can be far off, and the polarons' values with them.", "The remaining notes are on the crystal's structure and ground state.", "At its size, the gap in r²SCAN+rVV10 is typically 20 to 40% too narrow, by our tests, and can be under half the real one."]}, "run_times": {"this_property": ["r²SCAN+rVV10 finite-difference Γ-point phonons with their ground state (20 atoms, 48 k-points): 4.8 min on 16 vCPUs (Intel Xeon).", "r²SCAN DFPT permittivity and Born charges with their ground state (20 atoms, 48 k-points, further k-points of its own for the field's response): 44 s on 16 vCPUs (AMD EPYC).", "r²SCAN+rVV10 single point with band energies, 5 runs (20 atoms, 24 k-points): from 4 s to 22 s (both of those: bands at 5 k-points) on 16 vCPUs, summing to 62 s.", "Together these used 1.7 vCPU-hours."]}}